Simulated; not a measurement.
{"formula": "LaSe2S", "space_group": "Cmcm", "property": "one free layer's structure and bands, and the energy to peel it off the crystal", "method": {"name": "r²SCAN+rVV10", "program": "dft", "known_error": "In our tests its exfoliation energies lay within the wide scatter of measurements for three crystals and 35% under the one measurement for a fourth, and of gapless layers only graphene has been compared, whose work function it put 0.3 eV too low."}, "notes": ["The layer's values leave out spin–orbit coupling.", "The shortest contact between the crystal's layers is Se–Se.", "The layer was relaxed with about 14 Å of vacuum between its images, keeping its symmetry, and wasn't tested for distortions or unstable vibrations. Its cell is converged to about 0.3% by its stress, with any steps made between relaxations in fixed cells.", "The space group and the ground state are the bulk crystal's, as are the sizes of the errors in the later notes, though their warnings about the method hold for the layer too."], "values": {"exfoliation_energy_meV_per_Å2": 22.4, "exfoliation_energy_meV_per_atom": 44, "layer_band_gap_eV": 0.0, "layer_states_at_fermi_level_per_eV_per_atom": 0.16, "layer_work_function_eV": 5.82, "layer_magnetic_order": "none", "layer_thickness_between_outermost_nuclei_Å": 8.79, "layer_strain_when_freed_percent": {"least": -0.3, "greatest": 0.3}, "layer_spacing_in_the_crystal_Å": 12.32, "shortest_contact_between_layers_Å": 4.05}, "structure": {"free_layer": {"layer_group_in_its_standard_setting": "p4/nmm", "cell": {"a": 3.96, "b": 3.96, "gamma": 90.0}, "columns": ["element", "x", "y", "height_Å"], "atoms": [["La", 0.5, 0.5, -1.873], ["La", 0.0, 0.0, 1.873], ["Se", 0.0, 0.5, -4.395], ["Se", 0.5, 0.0, -4.395], ["Se", 0.0, 0.5, 4.395], ["Se", 0.5, 0.0, 4.395], ["S", 0.0, 0.0, -1.127], ["S", 0.5, 0.5, 1.127]], "relaxed_in": "r²SCAN+rVV10"}, "bulk_crystal": {"cell": {"a": 3.948, "b": 24.65, "c": 3.972}, "sites": [["La", "4c", 0, 0.1741, 0.25], ["Se", "4c", 0, 0.5716, 0.25], ["Se", "4c", 0, 0.9284, 0.25], ["S", "4c", 0, 0.2956, 0.25]], "relaxed_in": "r²SCAN+rVV10", "starting_structure": "a calculated one from the Alexandria database"}}, "ground_state": {"method": "r²SCAN+rVV10", "program": "dft", "energy_above_hull_meV_per_atom": 38, "magnetic_order": "none"}, "run_times": {"this_property": ["r²SCAN+rVV10 single point, 5 runs (8 atoms): from 18 s (196 k-points, spin-polarised, cell with vacuum) to 37 s (1,176 k-points) on 16 vCPUs (AMD EPYC), summing to 2.0 min.", "r²SCAN+rVV10 single point, 2 runs (8 atoms, 196 k-points, cell with vacuum): 21 to 29 s each on 4 vCPUs (AMD EPYC).", "r²SCAN+rVV10 relaxation in a fixed cell, 2 runs (8 atoms, 196 k-points, cell with vacuum, 3 steps): 11 s each on 16 vCPUs (AMD EPYC).", "r²SCAN+rVV10 single point with band energies (8 atoms, 196 k-points, bands at 77 k-points, cell with vacuum): 10 s on 16 vCPUs (AMD EPYC).", "Together these used 44 vCPU-minutes."]}}